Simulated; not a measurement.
{"formula": "OsP4", "space_group": "P-1", "property": "elastic stiffness", "method": {"name": "r²SCAN, from the stresses under strains of about 1% with the atoms relaxed, at 0 K", "program": "dft", "known_error": "In our tests of r²SCAN on semiconductors and insulators without moments, the bulk modulus was typically 6% from the measured one (167 crystals), and the shear modulus 4%, mostly too high (57)."}, "notes": ["The constants are the independent ones, in Voigt's notation, with x along a and y in the plane of a and b.", "The first three moduli are a polycrystal's, as Hill's means of Reuss's and Voigt's bounds, and they give the sound speeds and the Debye temperature. The hydrostatic bulk modulus is a single crystal's, in the limit of zero pressure. The minimum conductivity is Cahill's estimate of what vibrations alone would carry in the same solid fully disordered, at high temperature, and isn't the crystal's.", "An elastically stable crystal can still have unstable vibrations.", "The values leave out spin–orbit coupling.", "The remaining notes are on the crystal's structure and ground state.", "The gap in r²SCAN is typically 20 to 30% too narrow, by our tests."], "values": {"bulk_modulus_GPa": 173, "shear_modulus_GPa": 126, "young_modulus_GPa": 304, "poisson_ratio": 0.21, "elastically_stable": true, "elastic_constants_GPa": {"C11": 296, "C12": 114, "C13": 108, "C22": 303, "C23": 108, "C33": 302, "C44": 158, "C55": 158, "C66": 153, "C14": -8.4, "C15": -0.7, "C16": 1.0, "C24": 1.5, "C25": 6.3, "C26": -18.4, "C34": 8.9, "C35": -1.1, "C36": 23.5, "C45": 34.6, "C46": 5.5, "C56": -2.3}, "density_g_per_cm3": 6.66, "hydrostatic_bulk_modulus_GPa": 173, "bulk_modulus_bounds_GPa": [173, 173], "shear_modulus_bounds_GPa": [120, 132], "universal_anisotropy_index": 0.47, "bulk_over_shear_modulus": 1.38, "young_moduli_along_x_y_z_GPa": [235, 238, 239], "linear_compressibilities_along_x_y_z_per_TPa": [1.95, 1.87, 1.95], "longitudinal_sound_speed_km_per_s": 7.16, "transverse_sound_speed_km_per_s": 4.35, "mean_sound_speed_km_per_s": 4.81, "debye_temperature_K": 572, "minimum_lattice_thermal_conductivity_W_per_m_K": 1.4}, "measured": ["Measured: density 6.73 g/cm³ (h (triclinic), 298 K, X-ray density)."], "structure": {"cell": {"a": 4.735, "b": 7.177, "c": 7.567, "alpha": 111.22, "beta": 90.36, "gamma": 100.45}, "sites": [["Os", "1a", 0, 0, 0], ["Os", "2i", 0.0594, 0.6281, 0.3284], ["P", "2i", 0.1788, 0.1615, 0.7849], ["P", "2i", 0.2057, 0.7037, 0.8767], ["P", "2i", 0.2724, 0.4271, 0.4509], ["P", "2i", 0.3412, 0.9138, 0.5611], ["P", "2i", 0.3915, 0.1701, 0.2311], ["P", "2i", 0.4008, 0.6334, 0.1007]], "relaxed_in": "r²SCAN", "starting_structure": "a calculated one from the Materials Project"}, "ground_state": {"method": "r²SCAN", "program": "dft", "energy_above_hull_meV_per_atom": 0, "magnetic_order": "none"}, "run_times": {"this_property": ["r²SCAN relaxation in a fixed cell for the elastic constants, 12 runs (15 atoms, 80 k-points): from 14 s (4 steps) to 22 s (5 steps) on 16 vCPUs (AMD EPYC), summing to 3.4 min."]}}